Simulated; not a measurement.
{"formula": "VPd4Ag", "space_group": "Pmmm", "property": "relaxed structure and formation energy", "method": {"name": "r²SCAN", "program": "dft", "known_error": "On magnetic metals in our tests, it missed measured formation enthalpies by 0.08 eV per atom and volumes by 2% on average. Its competing phases and elements may have used any of our builds. Put on one zero, their energies agreed within 0.13 meV per atom in nine of ten, but about one magnetic run in fifty ended in another state."}, "notes": ["A learned potential took the relaxation's first steps, and DFT finished it. No distortion of lower symmetry was looked for, except any that an order of spins or orbitals brings, so the crystal may be unstable against one.", "The hull is built from a list of measured and predicted phases of these elements, in the same method. Most of those were relaxed by a learned potential and then loosely by DFT, which in a few left the potential's cell as it was.", "In our tests the cohesive energies of 22 transition metals missed by 0.4 eV per atom on average, and a compound carries its elements' errors in proportion.", "The states at the Fermi level are averaged over about 0.1 eV.", "A label such as Pd1 counts that element's sites, in the structure's order.", "The formation energy is relative to bcc V, fcc Pd (ferromagnetic in r²SCAN, unlike the real metal; the moments lower that metal by about 10 meV per Pd atom) and fcc Ag.", "Our list of phases has no other structure of this formula, so none was compared.", "r²SCAN can give a metal moments that are too large, or that the real one lacks, and can choose the wrong order."], "structure": {"cell": {"a": 2.774, "b": 3.916, "c": 8.306}, "sites": [["V", "1a", 0, 0, 0], ["Pd", "2q", 0, 0, 0.3224], ["Pd", "2t", 0.5, 0.5, 0.1589], ["Ag", "1h", 0.5, 0.5, 0.5]], "relaxed_in": "r²SCAN", "before_relaxation": {"source": "a calculated one from the Alexandria database", "space_group": "Pmmm", "cell": {"a": 2.778, "b": 3.94, "c": 8.399}, "sites": [["V", "1a", 0, 0, 0], ["Pd", "2q", 0, 0, 0.3198], ["Pd", "2t", 0.5, 0.5, 0.1574], ["Ag", "1h", 0.5, 0.5, 0.5]]}}, "values": {"formation_energy_eV_per_atom": -0.184, "energy_above_hull_meV_per_atom": 31, "cohesive_energy_eV_per_atom": 4.17, "band_gap_eV": 0.0, "states_at_fermi_level_per_eV_per_atom": 0.61, "unenhanced_sommerfeld_coefficient_mJ_per_K2_per_mol_of_atoms": 1.43, "density_g_per_cm3": 10.76, "volume_Å3_per_atom": 15.04, "magnetic_order": "antiferromagnetic", "kind_of_order_is_decided_in_this_method": true, "net_moment_μB_per_formula_unit": 0.0, "dimensions_of_bonding": 3, "is_polar": false, "nearest_neighbours_Å": {"Pd–Pd": 2.64, "V–Pd": 2.68, "Ag–Ag": 2.77}, "neighbours": {"V": "10 Pd (2 at 2.68 and 8 at 2.74 Å) and 2 V at 2.77 Å [cuboctahedron]", "Pd1": "1 V at 2.68 Å, 7 Pd (4 at 2.76, 2 at 2.77 and 1 at 2.95 Å) and 4 Ag at 2.82 Å [cuboctahedron]", "Pd2": "7 Pd (1 at 2.64, 4 at 2.76 and 2 at 2.77 Å), 4 V at 2.74 Å and 1 Ag at 2.83 Å [cuboctahedron]", "Ag": "2 Ag at 2.77 Å and 10 Pd (8 at 2.82 and 2 at 2.83 Å) [cuboctahedron]"}, "lowest_mixture_of_other_formulas": [{"formula": "VPd3", "space_group": "I4/mmm", "share_of_atoms": 0.444, "formation_energy_eV_per_atom": -0.278, "structure_is_from": "the Materials Project"}, {"formula": "VPd5", "space_group": "Cmmm", "share_of_atoms": 0.333, "formation_energy_eV_per_atom": -0.224, "structure_is_from": "Alexandria"}, {"formula": "PdAg3", "space_group": "P4/mmm", "share_of_atoms": 0.222, "formation_energy_eV_per_atom": -0.075, "structure_is_by_analogy": true}], "energy_above_that_mixture_meV_per_atom": 31}, "run_times": {"relaxation_and_ground_state": ["The learned potential PET-OMat, first guess at the structure, which DFT may not use (6 atoms): 8 s on 4 vCPUs (AMD EPYC).", "r²SCAN single point, 7 runs (6 atoms): from 10 s (96 k-points, spin-polarised) to 31 s (936 k-points, spin-polarised) on 4 vCPUs (AMD EPYC), summing to 2.4 min.", "r²SCAN single point, 15 runs (spin-polarised): from 9 s (12 atoms, 256 k-points, light settings) to 95 s (24 atoms, 288 k-points) on 16 vCPUs (AMD EPYC), summing to 7.0 min.", "r²SCAN relaxation, 4 runs (spin-polarised, 5 steps): from 13 s (6 atoms, 420 k-points) to 70 s (24 atoms, 108 k-points) on 16 vCPUs (AMD EPYC), summing to 2.9 min.", "r²SCAN single point with band energies (12 atoms, 648 k-points, bands at 200 k-points, spin-polarised): 39 s on 16 vCPUs (AMD EPYC).", "Together these used 3.0 vCPU-hours."]}}